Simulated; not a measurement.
{"formula": "Cs2ZrF6", "space_group": "P-3m1", "property": "point defect", "of": {"defect": "interstitial H"}, "method": {"name": "r²SCAN supercell at one k-point, searched from several starting structures in PBEsol, relaxed in VASP, given its energies by single points in our DFT code, corrected for its size, and set against HSE06's band edges", "program": "VASP 6.6.1 for the supercells' structures, with our DFT code for their energies, our DFT code for the band edges and the permittivity, and pydefect 0.10.1 for the correction", "known_error": "Hydrogen's levels were 0.07 eV from measured ones on average in eight semiconductors, though in wide gaps it came out deep where a shallow state is also seen; formation energies were 0.5 eV off for Schottky and Frenkel pairs, nearly all in halides, and a like calculation of neutral oxygen vacancies was 0.8 eV off. All those tests but the oxygen vacancies' had VASP's energies for the supercells, and not our DFT code's. The cells weren't relaxed again in our DFT code, which would usually change the energies only slightly."}, "notes": ["Charges from +1 to −1 were calculated, in a supercell of 54 atoms whose images lie 10.0 Å apart. There, at one mean-value k-point, away from Γ, VASP relaxed ten defect structures with PBEsol, and then, with r²SCAN, the best at each charge that the defect held. A relaxation stops, often at its first step in the second functional, once it is predicted to gain under 4 meV more in the first or 8 meV in the second, and that gain is counted. One that runs out of steps may have up to 50 meV left. The size correction (after Kumagai and Oba) uses a static permittivity of 7.5 to 7.6 by axis.", "Only its likeliest places were calculated, so a lower one may have been missed. Only the nearest neighbours are listed, so longer bonds may be left out. HSE06 often makes so wide a gap too narrow, by a few tenths of an eV or, in the widest, by over 2 eV, so levels may lie further from one edge or both than is given, and one just inside the true gap may be missed. The edges' error also passes into the formation energies of charged states, and of those with a shallow or localised carrier.", "The remaining notes are on the crystal's structure and ground state.", "The gap of a halide in r²SCAN is typically 25 to 35% too narrow, by our tests."], "caution": "The crystal's structure or ground state is in some doubt; see the notes after the results.", "values": {"host_band_gap_eV": 9.22, "stable_charges": [1, -1], "transition_levels": [{"charges": "+1/-1", "above_valence_band_eV": 6.24, "below_conduction_band_eV": 2.98}], "formation_energy_with_fermi_level_at_valence_band_top_eV": {"+1": -3.92, "-1": 8.55}, "formation_energy_with_fermi_level_in_mid_gap_eV": 0.69, "growth_for_these_energies": {"favours_the_defect": "most", "chemical_potentials_from_elements_at_0_K_eV": {"H": -0.71}, "in_equilibrium_with": ["H₂ gas at 1000 K and 1 bar"]}}, "structure": {"cell": {"a": 6.4, "c": 4.977}, "sites": [["Cs", "2d", "1/3", "2/3", 0.3023], ["Zr", "1a", 0, 0, 0], ["F", "6i", 0.1521, 0.8479, 0.7771]], "relaxed_in": "r²SCAN", "starting_structure": "a measured one from the Crystallography Open Database"}, "ground_state": {"method": "r²SCAN", "program": "our DFT code", "energy_above_hull_meV_per_atom": 0, "magnetic_order": "none"}, "notes_on_the_results": {"notes": ["Aligned by the mean electrostatic potential, HSE06's valence-band top lies 1.06 eV below r²SCAN's, and its conduction-band bottom 0.48 eV above r²SCAN's, whose gap is 7.68 eV with the supercell's settings. Unless it is said below, a deep level stays put while those edges move, so its depth changes by that edge's shift.", "The formation energies and levels are from single points in our DFT code with r²SCAN, at the same k-point, on the structures that VASP relaxed: the perfect cell's and the defect's at charges of +1, 0 and −1. The elements' energies are our DFT code's too, as the chemical potentials are. The structures, the spins and the orbitals that decide which states count are VASP's. So are r²SCAN's own gap and band edges above.", "The level (+1/−1) takes more than one electron at once (negative U), and there the charge 0 lies 1.00 eV higher.", "At a charge of +1, it has 2 F at 1.12 to 1.17 Å. At a charge of −1, it has 2 Zr at 2.01 Å and 6 F at 2.39 Å.", "With the Fermi level at the valence-band top, the formation energy is 3.32 eV at a charge of 0. By these runs that charge is never stable.", "H₂ is taken as no richer than at 1000 K and 1 bar, and all else is at 0 K. Steam and hydrogen's other gaseous compounds are counted only as solids at 0 K, so in a crystal that hydrogen reduces easily the true formation energy is higher. With the Fermi level less than 3.92 eV above the valence-band top, or less than 0.66 eV below the conduction-band bottom, its energy is below zero, so it would form until it had pushed the Fermi level back.", "The remaining notes are on the crystal's structure and ground state.", "Learned potentials relaxed some other structures of this formula and put them higher, and DFT didn't calculate them, so one may still be lower."]}, "run_times": {"this_property": ["Our DFT code, r²SCAN single point (9 atoms, 60 k-points): 10 s on 4 vCPUs (Intel Xeon).", "Our DFT code, HSE06 single point with band energies (9 atoms, 36 k-points, bands at 2 k-points): 24 s on 16 vCPUs (Intel Xeon).", "Our DFT code, r²SCAN single point with band energies (9 atoms, 150 k-points, bands at 4 k-points): 12 s on 4 vCPUs (Intel Xeon).", "Our DFT code, r²SCAN DFPT Γ-point phonons, permittivity and Born charges with their ground state (9 atoms, 60 k-points, further k-points of its own for the field's response): 15 s on 16 vCPUs (AMD EPYC).", "pydefect, finite-size charge corrections, 10 runs: 2 s each on 4 vCPUs (Intel Xeon), summing to 20 s.", "Our DFT code, r²SCAN single point, 4 runs (1 k-point): from 19 s (55 atoms, charged cell) to 91 s (55 atoms, spin-polarised) on 4 vCPUs (Intel Xeon), summing to 2.5 min.", "Its runs, timed or not, include those on the perfect crystal, and any on an element, but not those behind its hull of competing phases."]}}